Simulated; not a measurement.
{"formula": "C32H30O8S2", "space_group": "P-1", "property": "band gap", "method": {"name": "HSE06, without phonons or spin–orbit coupling, but for the values that name the coupling", "program": "dft", "known_error": ""}, "notes": ["Coordinates of k are in the reciprocal axes of the conventional cell."], "structure": {"cell": {"a": 4.989, "b": 10.437, "c": 13.218, "alpha": 100.43, "beta": 93.27, "gamma": 94.33}, "sites": [["C", "2i", 0.022, 0.2248, 0.2812], ["C", "2i", 0.0531, 0.8657, 0.4873], ["C", "2i", 0.0696, 0.2533, 0.9911], ["C", "2i", 0.1089, 0.7338, 0.4701], ["C", "2i", 0.1242, 0.0838, 0.4388], ["C", "2i", 0.1347, 0.8951, 0.7834], ["C", "2i", 0.1561, 0.7066, 0.0715], ["C", "2i", 0.1801, 0.9513, 0.4249], ["C", "2i", 0.2887, 0.6844, 0.4001], ["C", "2i", 0.3497, 0.5516, 0.3853], ["C", "2i", 0.3538, 0.8979, 0.3513], ["C", "2i", 0.3482, 0.4106, 0.7457], ["C", "2i", 0.3587, 0.8569, 0.8491], ["C", "2i", 0.3995, 0.2824, 0.7333], ["C", "2i", 0.4168, 0.7694, 0.3391], ["C", "2i", 0.475, 0.4942, 0.6852], ["H", "2i", 0.0085, 0.9546, 0.8346], ["H", "2i", 0.0041, 0.6679, 0.5121], ["H", "2i", 0.1223, 0.2855, 0.233], ["H", "2i", 0.091, 0.7035, 0.1487], ["H", "2i", 0.1142, 0.7151, 0.6735], ["H", "2i", 0.2205, 0.9588, 0.7343], ["H", "2i", 0.2119, 0.6097, 0.0387], ["H", "2i", 0.2096, 0.4508, 0.8008], ["H", "2i", 0.2574, 0.4875, 0.4322], ["H", "2i", 0.3266, 0.78, 0.0799], ["H", "2i", 0.3026, 0.2169, 0.7781], ["H", "2i", 0.3882, 0.3137, 0.0773], ["H", "2i", 0.3292, 0.08, 0.0612], ["H", "2i", 0.439, 0.9605, 0.3023], ["H", "2i", 0.4298, 0.5953, 0.6963], ["O", "2i", 0.0979, 0.138, 0.9945], ["O", "2i", 0.2391, 0.3507, 0.0402], ["O", "2i", 0.3731, 0.743, 0.8608], ["O", "2i", 0.4661, 0.0462, 0.1067], ["S", "2i", 0.293, 0.1883, 0.3664]], "relaxed_in": "r²SCAN+rVV10", "starting_structure": "a measured one from the Crystallography Open Database"}, "values": {"band_gap_eV": 1.15, "gap_type": "direct", "valence_top_at": "zone-boundary point k = (0, 0.5, −0.5)", "conduction_bottom_at": "zone-boundary point k = (0, 0.5, −0.5)", "least_direct_gap_eV": 1.15, "band_gap_with_spin_orbit_eV": 1.15}, "ground_state": {"method": "r²SCAN+rVV10", "program": "dft", "energy_above_hull_meV_per_atom": 148, "band_gap_eV": 0.74, "magnetic_order": "none"}, "notes_on_the_results": {"notes": ["The valence bands are as high at the zone-boundary point k = (0, 0, 0.5), to within 0.01 eV.", "Spin–orbit coupling doesn't change the gap in r²SCAN on this structure, and so is taken not to change HSE06's."]}, "run_times": {"this_property": ["HSE06 single point with band energies (72 atoms, 20 k-points, bands at 6 k-points): 50 s on 32 vCPUs (Intel Xeon).", "r²SCAN single point, 2 runs (72 atoms): 7 s (16 k-points) and 14 s (72 k-points) on 16 vCPUs (AMD EPYC).", "r²SCAN single point with band energies, 2 runs (72 atoms, 36 k-points): 24 s (bands at 45 k-points) and 36 s (bands at 140 k-points) on 16 vCPUs (AMD EPYC).", "r²SCAN+SOC single point with band energies (72 atoms, 30 k-points, with a search for the band edges over many further k-points): 73 s on 16 vCPUs (Intel Xeon).", "Together these used 68 vCPU-minutes.", "Of these, the runs added for a study of the band edges with spin–orbit coupling (methods run: r²SCAN, r²SCAN+SOC) used 41 vCPU-minutes.", "A calculation may also rest on runs that weren't added for it."]}}